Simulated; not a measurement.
{"formula": "Li2TaNbO4", "space_group": "P-6m2", "property": "electric field gradients and quadrupole couplings", "method": {"name": "r²SCAN", "program": "dft", "known_error": "In our tests on 74 crystals, 83 quadrupole couplings of various elements lay typically 10% from the measured ones, and within 25% four times in five, though small ones can be far off."}, "notes": ["The gradients are for atoms at rest. Vzz is the tensor's principal value of largest size. A coupling is the size of eQVzz/h, for the isotope's tabulated quadrupole moment Q (Stone, IAEA, INDC(NDS)-0833, 2021). A site's number counts its element's sites in the structure's order.", "Spin–orbit coupling is left out, which can move the gradients at and beside Ta. In our tests it moved some heavy elements' by next to nothing, and Bi's in Bi₂Se₃ by over half.", "The remaining notes are on the crystal's structure and ground state.", "The gap in r²SCAN is typically 20 to 30% too narrow, by our tests."], "structure": {"cell": {"a": 2.897, "c": 10.46}, "sites": [["Li", "2g", 0, 0, 0.2504], ["Ta", "1c", "1/3", "2/3", 0], ["Nb", "1f", "2/3", "1/3", 0.5], ["O", "2h", "1/3", "2/3", 0.3733], ["O", "2i", "2/3", "1/3", 0.1274]], "relaxed_in": "r²SCAN", "starting_structure": "a calculated one from the Open Quantum Materials Database"}, "values": {"sites": {"Li": {"Vzz_1e21_V_per_m2": 0.032, "asymmetry": 0.0, "isotope": "7Li", "quadrupole_coupling_size_MHz": 0.031, "highest_NQR_line_MHz": 0.015}, "Ta": {"Vzz_1e21_V_per_m2": 15.0, "asymmetry": 0.0, "isotope": "181Ta", "quadrupole_coupling_size_MHz": 1148, "highest_NQR_line_MHz": 246}, "Nb": {"Vzz_1e21_V_per_m2": 3.17, "asymmetry": 0.0, "Vzz_axis": "along c", "isotope": "93Nb", "quadrupole_coupling_size_MHz": 24.5, "highest_NQR_line_MHz": 4.09}, "O1": {"Vzz_1e21_V_per_m2": -1.71, "asymmetry": 0.0, "isotope": "17O", "quadrupole_coupling_size_MHz": 1.06, "highest_NQR_line_MHz": 0.318}, "O2": {"Vzz_1e21_V_per_m2": -1.46, "asymmetry": 0.0, "isotope": "17O", "quadrupole_coupling_size_MHz": 0.903, "highest_NQR_line_MHz": 0.271}}}, "ground_state": {"method": "r²SCAN", "program": "dft", "energy_above_hull_meV_per_atom": 0, "magnetic_order": "none"}, "notes_on_the_results": {"notes": ["By Löwdin's projections, Nb's d orbitals hold 3.74 electrons, and dxy + dx²−y² − (dxz + dyz)/2 − dz² is +0.21, with z along the axis of Vzz. These counts move charge from anions to cations, so they compare only between sites with like neighbours, and to about 0.03 electron. A positive imbalance makes Vzz more positive, but uneven p orbitals, which aren't counted, often outweigh it."]}, "run_times": {"this_property": ["r²SCAN single point with electric field gradients (8 atoms, 676 k-points): 12 s on 4 vCPUs (Intel Xeon).", "r²SCAN single point (8 atoms, 676 k-points): 13 s on 4 vCPUs (Intel Xeon).", "Together these used 1.7 vCPU-minutes."]}}